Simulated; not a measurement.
{"formula": "Mn3Fe2", "space_group": "R-3m", "property": "relaxed structure and formation energy", "method": {"name": "r²SCAN", "program": "dft", "known_error": "On magnetic metals in our tests, it missed measured formation enthalpies by 0.08 eV per atom and volumes by 2% on average. Its competing phases and elements may have used any of our builds. Put on one zero, their energies agreed within 0.13 meV per atom in nine of ten, but about one magnetic run in fifty ended in another state."}, "notes": ["A learned potential took the relaxation's first steps, and DFT finished it. No distortion of lower symmetry was looked for, except any that an order of spins or orbitals brings, so the crystal may be unstable against one.", "The hull is built from a list of measured and predicted phases of these elements, in the same method. Most of those were relaxed by a learned potential and then loosely by DFT, which in a few left the potential's cell as it was.", "In our tests the cohesive energies of 22 transition metals missed by 0.4 eV per atom on average, and a compound carries its elements' errors in proportion.", "The states at the Fermi level are averaged over about 0.1 eV.", "A label such as Mn1 counts that element's sites, in the structure's order.", "The formation energy is relative to antiferromagnetic δ-Mn (lower in r²SCAN than its usual form) and ferromagnetic bcc Fe.", "r²SCAN puts the magnetic metals Cr, Fe and Co too low in energy beside many of their compounds, so one that has been made can seem unstable, most of all where that element is among its competing phases. In our tests, the formation energies of CoSb, Co₂P, Zr₂Co, HfCo₂, FeGe, FeSi and Cr₃Si lay about 0.1 to 0.2 eV per atom above measured ones, but those of Pt's alloys with Cr or Fe (CrPt₃, FePt, FePt₃ and Fe₃Pt) lay about as far below.", "r²SCAN can give a metal moments that are too large, or that the real one lacks, and can choose the wrong order.", "r²SCAN's large moments on Mn made several metals' volumes over 5% too large in our tests."], "caution": "Some of these results are doubtful; see the notes after them.", "values": {"formation_energy_eV_per_atom": 0.157, "energy_above_hull_meV_per_atom": 157, "cohesive_energy_eV_per_atom": 3.65, "band_gap_eV": 0.0, "states_at_fermi_level_per_eV_per_atom": 0.74, "unenhanced_sommerfeld_coefficient_mJ_per_K2_per_mol_of_atoms": 1.74, "density_g_per_cm3": 6.8, "volume_Å3_per_atom": 13.51, "magnetic_order": "antiferromagnetic", "kind_of_order_is_decided_in_this_method": false, "net_moment_μB_per_formula_unit": 0.0, "dimensions_of_bonding": 3, "is_polar": false, "nearest_neighbours_Å": {"Mn–Fe": 2.63}, "neighbours": {"Mn1": "6 Fe at 2.68 Å and 6 Mn at 2.69 Å [cuboctahedron]", "Mn2": "3 Fe at 2.63 Å and 9 Mn (3 at 2.64 and 6 at 2.69 Å) [cuboctahedron]", "Fe": "6 Mn (3 at 2.63 and 3 at 2.68 Å) and 6 Fe at 2.69 Å [cuboctahedron]"}, "lowest_mixture_of_other_formulas": [{"formula": "Mn", "share_of_atoms": 0.6}, {"formula": "Fe", "share_of_atoms": 0.4}], "energy_above_that_mixture_meV_per_atom": 157}, "structure": {"cell": {"a": 2.695, "c": 32.23}, "sites": [["Mn", "3a", 0, 0, 0], ["Mn", "6c", 0, 0, 0.1997], ["Fe", "6c", 0, 0, 0.401]], "relaxed_in": "r²SCAN", "before_relaxation": {"source": "a calculated one from the Alexandria database", "space_group": "R-3m", "cell": {"a": 2.47, "c": 30.481}, "sites": [["Mn", "3a", 0, 0, 0], ["Mn", "6c", 0, 0, 0.1988], ["Fe", "6c", 0, 0, 0.3996]]}}, "notes_on_the_results": {"notes": ["Another structure of this formula, one built by analogy with a form of Re₃Fe₂, in space group P4_132, lies 51 meV per atom below the crystal. That structure has a formation energy of 0.106 eV per atom and 13.2 Å³ per atom, and is listed with 20 atoms in its primitive cell. On its own mesh of k-points, that structure's gap is zero in r²SCAN.", "The magnetic order is undecided, since the lowest states are too close to rank with confidence."]}, "run_times": {"relaxation_and_ground_state": ["The learned potential PET-OMat, first guess at the structure, which DFT may not use (5 atoms): 12 s on 4 vCPUs (AMD EPYC).", "r²SCAN single point, 28 runs (spin-polarised): from 5 s (5 atoms, 196 k-points) to 42 s (5 atoms, 1,568 k-points) on 4 vCPUs, summing to 6.3 min.", "r²SCAN single point, 4 runs (10 atoms, 400 k-points, spin-polarised, light settings): 7 to 14 s each on 16 vCPUs (AMD EPYC), summing to 39 s.", "r²SCAN relaxation, 6 runs (spin-polarised): from 7 s (5 atoms, 675 k-points, 2 steps) to 49 s (10 atoms, 360 k-points, 8 steps) on 4 vCPUs, summing to 2.8 min.", "r²SCAN relaxation (10 atoms, 360 k-points, spin-polarised, 3 steps): 12 s on 16 vCPUs (AMD EPYC).", "r²SCAN single point with band energies (10 atoms, 784 k-points, bands at 165 k-points, spin-polarised): 30 s on 4 vCPUs (AMD EPYC 9R45).", "Together these used 53 vCPU-minutes."]}}